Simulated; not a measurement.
{"formula": "Rb3KZn2F9", "space_group": "P-3m1", "property": "relaxed structure and formation energy", "method": {"name": "r²SCAN", "program": "dft", "known_error": "On oxides and halides in our tests, it missed measured formation enthalpies by 0.07 eV per atom and volumes by 1% on average. Its competing phases and elements may have used any of our builds. Put on one zero, their energies agreed within 0.13 meV per atom in nine of ten, but about one magnetic run in fifty ended in another state."}, "notes": ["A learned potential took the relaxation's first steps, and DFT finished it. No distortion of lower symmetry was looked for, except any that an order of spins or orbitals brings, so the crystal may be unstable against one.", "The hull is built from a list of measured and predicted phases of these elements, in the same method. Most of those were relaxed by a learned potential and then loosely by DFT, which in a few left the potential's cell as it was.", "The states at the Fermi level are averaged over about 0.1 eV.", "A label such as Rb1 counts that element's sites, in the structure's order.", "The formation energy is relative to bcc Rb, bcc K, hcp Zn and F₂ molecules.", "Our list of phases has no other structure of this formula, so none was compared.", "Without a U, r²SCAN can turn an insulating oxide or halide with moments into a metal.", "r²SCAN can give a metal moments that are too large, or that the real one lacks, and can choose the wrong order."], "caution": "Some of these results are doubtful; see the notes after them.", "structure": {"cell": {"a": 5.987, "c": 7.655}, "sites": [["Rb", "1a", 0, 0, 0], ["Rb", "2d", "1/3", "2/3", 0.3308], ["K", "1b", 0, 0, 0.5], ["Zn", "2d", "1/3", "2/3", 0.853], ["F", "3e", 0.5, 0, 0], ["F", "6i", 0.1811, 0.8189, 0.7086]], "relaxed_in": "r²SCAN", "before_relaxation": {"source": "a calculated one from the Alexandria database", "space_group": "P-3m1", "cell": {"a": 6.119, "c": 7.811}, "sites": [["Rb", "1a", 0, 0, 0], ["Rb", "2d", "1/3", "2/3", 0.3263], ["K", "1b", 0, 0, 0.5], ["Zn", "2d", "1/3", "2/3", 0.8509], ["F", "3e", 0.5, 0, 0], ["F", "6i", 0.1807, 0.8193, 0.7077]]}}, "values": {"formation_energy_eV_per_atom": -2.683, "energy_above_hull_meV_per_atom": 11, "cohesive_energy_eV_per_atom": 3.61, "band_gap_eV": 0.0, "states_at_fermi_level_per_eV_per_atom": 0.27, "unenhanced_sommerfeld_coefficient_mJ_per_K2_per_mol_of_atoms": 0.63, "density_g_per_cm3": 4.17, "volume_Å3_per_atom": 15.84, "magnetic_order": "ferromagnetic", "kind_of_order_is_decided_in_this_method": false, "net_moment_μB_per_formula_unit": 1.0, "dimensions_of_bonding": 3, "is_polar": false, "nearest_neighbours_Å": {"Zn–F": 1.93, "K–F": 2.46, "Rb–F": 2.92}, "neighbours": {"Rb1": "12 F (6 at 2.92 and 6 at 2.99 Å) [RbF₁₂ cuboctahedron]", "Rb2": "12 F (6 at 3.01, 3 at 3.07 and 3 at 3.29 Å) [distorted RbF₁₂ cuboctahedron]", "K": "6 F at 2.46 Å [KF₆ octahedron, angles 83 to 97°]", "Zn": "6 F (3 at 1.93 and 3 at 2.06 Å) [ZnF₆ octahedron]", "F1": "2 Zn at 2.06 Å (180° apart) and 4 Rb (2 at 2.99 and 2 at 3.07 Å)", "F2": "1 Zn at 1.93 Å, 1 K at 2.46 Å and 4 Rb (1 at 2.92, 2 at 3.01 and 1 at 3.29 Å)"}, "shortest_distances_of_other_pairs_Å": {"Rb–Zn": 3.64, "Rb–K": 3.69}, "lowest_mixture_of_other_formulas": [{"formula": "Rb2ZnF5", "space_group": "P4/mmm", "share_of_atoms": 0.533, "formation_energy_eV_per_atom": -2.545, "structure_is_from": "Alexandria"}, {"formula": "K2ZnF4", "space_group": "I4/mmm", "share_of_atoms": 0.233, "formation_energy_eV_per_atom": -2.874, "structure_is_from": "the Materials Project"}, {"formula": "Rb2ZnF4", "space_group": "I4/mmm", "share_of_atoms": 0.233, "formation_energy_eV_per_atom": -2.856, "structure_is_from": "the Materials Project"}], "energy_above_that_mixture_meV_per_atom": 11}, "notes_on_the_results": {"notes": ["Through its 6 F, Zn shares corners with 3 Zn (Zn–F–Zn 180°). That count leaves out Rb and K.", "The magnetic order is undecided, since the lowest states are too close to rank with confidence.", "The Zn ions lie on a symmetry axis and, by a rough count from the net moment, may have their d level partly filled. Uniform strains that split it led to no clearly lower state, but no run started from a Jahn–Teller distortion that alternates from ion to ion. So r²SCAN could have missed a gap that needs such a distortion, or an order of the orbitals or charges.", "Its Fermi level lies about 0.2 eV below a gap of about 5.7 eV, with 1 hole between them for every 15 atoms."]}, "run_times": {"relaxation_and_ground_state": ["The learned potential PET-MAD, first guess at the structure, which DFT may not use (15 atoms): 11 s on 4 vCPUs (AMD EPYC).", "r²SCAN single point, 10 runs (15 atoms): from 14 s (36 k-points, spin-polarised) to 60 s (72 k-points, spin-polarised, light settings) on 4 vCPUs (Intel Xeon), summing to 5.3 min.", "r²SCAN single point, 9 runs (spin-polarised): from 8 s (30 atoms, 50 k-points, light settings) to 43 s (30 atoms, 243 k-points) on 16 vCPUs (Intel Xeon), summing to 3.3 min.", "r²SCAN relaxation (15 atoms, 144 k-points, spin-polarised, 6 steps): 26 s on 16 vCPUs (Intel Xeon).", "r²SCAN single point with band energies, 2 runs (15 atoms, 486 k-points, spin-polarised): 12 s (bands at 117 k-points) and 14 s (bands at 3 k-points) on 16 vCPUs.", "Together these used 89 vCPU-minutes."]}}